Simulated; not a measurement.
{"formula": "BaCaAg2Bi2", "space_group": "P-3m1", "property": "relaxed structure and formation energy", "method": {"name": "r²SCAN+rVV10", "program": "dft", "known_error": "On compounds with a large volume per atom in our tests, it missed measured formation enthalpies by 0.06 eV per atom and volumes by 1.7% on average. Its competing phases and elements may have used one too. Put on one zero, their energies agreed within 0.13 meV per atom in nine of ten, but about one magnetic run in fifty ended in another state."}, "notes": ["A learned potential took the relaxation's first steps, and DFT finished it. No distortion of lower symmetry was looked for, except any that an order of spins or orbitals brings, so the crystal may be unstable against one.", "The values with spin–orbit coupling rest on a further run, with no atom moved. All the others leave it out. In our tests on four compounds of Pb, formation energies lay 0.12 eV per atom below measured enthalpies on average without the coupling, and 0.03 below with it.", "The hull is built from a list of measured and predicted phases of these elements, in the same method. Most of those were relaxed by a learned potential and then loosely by DFT, which in a few left the potential's cell as it was.", "In our tests the cohesive energies of 22 transition metals missed by 0.4 eV per atom on average, and a compound carries its elements' errors in proportion.", "Without spin–orbit coupling, which lowers free atoms of Tl, Pb, Bi and Po, the cohesive energy is too high.", "The formation energy is relative to bcc Ba, fcc Ca, fcc Ag and rhombohedral Bi.", "Our list of phases has no other structure of this formula, so none was compared."], "caution": "Some of these results are doubtful; see the notes after them.", "values": {"formation_energy_eV_per_atom": -0.718, "energy_above_hull_meV_per_atom": 2, "cohesive_energy_eV_per_atom": 3.36, "band_gap_eV": 0.0, "states_at_fermi_level_per_eV_per_atom": 0.016, "unenhanced_sommerfeld_coefficient_mJ_per_K2_per_mol_of_atoms": 0.04, "density_g_per_cm3": 7.68, "volume_Å3_per_atom": 29.21, "magnetic_order": "none", "formation_energy_with_spin_orbit_eV_per_atom": -0.698, "band_gap_with_spin_orbit_eV": 0.0, "states_at_fermi_level_with_spin_orbit_per_eV_per_atom": 0.04, "dimensions_of_bonding": 3, "is_polar": false, "nearest_neighbours_Å": {"Ag–Bi": 2.86, "Ca–Ag": 3.23, "Ba–Bi": 3.6}, "neighbours": {"Ba": "6 Bi at 3.60 Å and 6 Ag at 3.89 Å", "Ca": "6 Ag at 3.23 Å and 6 Bi at 3.46 Å", "Ag": "4 Bi (3 at 2.86 and 1 at 3.55 Å), 3 Ca at 3.23 Å and 3 Ba at 3.89 Å", "Bi": "4 Ag (3 at 2.86 and 1 at 3.55 Å), 3 Ca at 3.46 Å and 3 Ba at 3.60 Å"}, "lowest_mixture_of_other_formulas": [{"formula": "BaAgBi", "space_group": "P6_3/mmc", "share_of_atoms": 0.5, "formation_energy_eV_per_atom": -0.791, "structure_is_from": "the Materials Project"}, {"formula": "CaAgBi", "space_group": "P6_3mc", "share_of_atoms": 0.5, "formation_energy_eV_per_atom": -0.65, "structure_is_from": "the Materials Project"}], "energy_above_that_mixture_meV_per_atom": 2}, "structure": {"cell": {"a": 4.893, "c": 8.452}, "sites": [["Ba", "1a", 0, 0, 0], ["Ca", "1b", 0, 0, 0.5], ["Ag", "2d", "1/3", "2/3", 0.316], ["Bi", "2d", "1/3", "2/3", 0.736]], "relaxed_in": "r²SCAN+rVV10", "before_relaxation": {"source": "a calculated one from the Alexandria database", "space_group": "P-3m1", "cell": {"a": 4.967, "c": 8.563}, "sites": [["Ba", "1a", 0, 0, 0], ["Ca", "1b", 0, 0, 0.5], ["Ag", "2d", "1/3", "2/3", 0.3204], ["Bi", "2d", "1/3", "2/3", 0.7358]]}}, "notes_on_the_results": {"notes": ["The states at the Fermi level are averaged over about 0.1 eV. The mesh of k-points doesn't resolve so few, so they and the Sommerfeld coefficient are only rough.", "No lower state came from starting with parallel spins.", "It has no gap, as the valence and conduction bands overlap, by at least 0.09 eV.", "With spin–orbit coupling it has no gap, as the valence and conduction bands overlap by at least 0.02 eV. Without it there is none, as they overlap by at least 0.09 eV. The two overlaps come from different k-points, so a change in them needn't all be the coupling's.", "Its bands, in r²SCAN+rVV10, touch or overlap only slightly, and that functional can close a real gap."]}, "run_times": {"relaxation_and_ground_state": ["The learned potential PET-MAD, first guess at the structure, which DFT may not use (6 atoms): 11 s on 4 vCPUs (Intel Xeon).", "r²SCAN+rVV10 single point, 5 runs (6 atoms): from 7 s (243 k-points, light settings) to 18 s (600 k-points) on 4 vCPUs (AMD EPYC), summing to 61 s.", "r²SCAN+rVV10 relaxation (6 atoms, 243 k-points, 5 steps): 9 s on 16 vCPUs (AMD EPYC).", "r²SCAN+rVV10 single point with band energies, 2 runs (6 atoms, 320 k-points): 10 s (bands at 161 k-points) and 16 s (bands at 493 k-points) on 16 vCPUs (AMD EPYC).", "r²SCAN+rVV10 single point with band energies (6 atoms, 320 k-points, bands at 18 k-points): 13 s on 4 vCPUs (AMD EPYC).", "r²SCAN+rVV10 single point with density of states (6 atoms, 144 k-points, 1,152-point k-mesh for the density of states): 14 s on 4 vCPUs (AMD EPYC).", "r²SCAN+rVV10+SOC single point with density of states (6 atoms, 144 k-points, 1,152-point k-mesh for the density of states): 17 s on 16 vCPUs (AMD EPYC).", "r²SCAN+rVV10+SOC single point with band energies (6 atoms, 144 k-points, bands at 9 k-points): 12 s on 16 vCPUs (AMD EPYC).", "Together these used 24 vCPU-minutes."]}}